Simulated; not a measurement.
{"material": "TiN on InGaAs₂(001)", "family": "semiconductors under one contact", "design": {"semiconductor": "InGaAs2", "face": "(001)", "contact": "TiN"}, "name": "TiN on InGaAs₂(001)", "semiconductor": "InGaAs2", "semiconductor_face": "(001)", "contact": "TiN", "contact_structure": "rock salt", "contact_space_group": "Fm-3m", "spin": "none, so any magnetic order is left out", "terminating_element": null, "segregated_element": null, "method": "Periodic cells of alternating semiconductor and contact, each with two interfaces and its own orientation of the contact, which takes the strain. The learned potential PET-MAD chose each cell's endings and arrangement. Our DFT code then relaxed all but the semiconductor's middle in r²SCAN (PAW, 480 eV). A barrier joins r²SCAN's Fermi level to the bulk's HSE06 band edges through the electrostatic potential in that middle, with spin–orbit coupling in the valence edge. It and the interface energy are means of the cell's two interfaces. The interface energy is against the bulk semiconductor and the strained contact, whose strain energy is the learned potential's, at the chemical potentials given, which are in the middle of any range that is left free, and against the pure element for any added atoms. That with no reservoir has each cell at the potentials that favour it least, of those that the two crystals allow with the difference between the two mixed elements held as given. A relaxation has settled once its forces are under 0.12 eV/Å and the next step promises under 0.03 eV, or once they are under 0.35 eV/Å and two steps have gained under 0.03 eV.", "check_against_measurements": {"summary": "The calculated electron barriers were compared with 84 published values, for cleanly laid metals and a few silicides on 16 semiconductors, and their difference between two semiconductors under one contact was 0.42 eV off (root mean square), or 0.38 eV without two partly finished cases. Diamond, SiC, GaN and ZnO were then set aside, as their barriers had been 0.6 to 1.2 eV off in separate checks of changing the contact, and on the other eleven it was 0.30 eV off, against 0.58 eV for predicting none, with barriers that were 0.16 eV too low on average, and nearly 0.4 eV on ZnS, ZnTe and CdTe. The difference between two contacts on one III–V crystal was worse than predicting none, and so was that between two nitrides or other such compounds on Si or Ge. On Ge, counting a later comparison, six of the seven contacts that were calculated under 0.35 eV measure 0.49 to 0.60. The ordered alloys, InAs, GaSb, AlSb, AlP, BP, BAs, BeTe, CdSe, the polar faces of CdS, compound contacts on any of these but Si and Ge, hole barriers, interface energies and the effect of changing the face are unchecked.", "properties": {"electron barrier": {"bar": "missed, with an error in a change of 0.42 eV, against a bar of 0.40 and 1.50 for predicting no change, once two partly finished cases are counted", "least_change_taken_as_resolved": "0.45 eV"}}, "failed": {"a barrier's change between two contacts on one III–V crystal": "an error in a change of 0.22 eV, against a bar of 0.40 and 0.17 for predicting no change", "a barrier's change between two nitrides or other such compounds on Si or Ge": "an error in a change of 0.36 eV, against a bar of 0.40 and 0.26 for predicting no change"}}, "notes": ["arsenic's chemical potential is against its layers as r²SCAN relaxed them, which lie much further apart than in grey arsenic", "every interface is clean and at 0 K; the search lets the outer 3 to 4 Å of each crystal mix, which for a reactive metal can take up most or all of the contact, as that may be only 11 Å thick", "the search is short and can miss the lowest arrangement, and the barriers have no image lowering or band bending", "the k-mesh is shifted to leave out the zone's centre, so states at a band's very edge aren't sampled; a negative barrier means that the Fermi level lies in the band, and its size is rough", "VASP supplied the band edges' small steps from the k-mesh to the true extrema, and the spin–orbit shift", "the two mixed elements' chemical potentials differ as the energies of formation of InAs and GaAs do, or as nearly as the contact allows", "InGaAs₂ is an ordered crystal, which stands for the alloy with equal parts"], "caution": "Some of these results are doubtful; see the notes after them.", "electron_barrier_eV": -0.01, "hole_barrier_eV": 0.53, "hse06_band_gap_eV": 0.52, "interface_energy_J_per_m2": null, "interface_energy_with_no_reservoir_J_per_m2": null, "values_are": "means over the cells", "cells_without_a_result": 0, "barrier_standard_error_eV": 0.1, "barrier_standard_error_is": "from the 0.14 eV by which such a contact's cells usually scatter", "chemical_potentials_against_the_elements_eV": {"In": -0.36, "Ga": -0.49, "As": -0.36, "Ti": -1.95, "N": -1.95}, "cells": [{"contact_face": "(100)", "contact_strains_percent": [-1.8, -1.8], "area_angstrom2": 86.3, "formula": "As45Ga20In20N69Ti70", "electron_barrier_eV": -0.02, "hole_barrier_eV": 0.54, "interface_energy_J_per_m2": null, "rough_electron_barriers_at_the_semiconductors_upper_and_lower_faces_from_the_field_in_its_middle_eV": [-0.16, 0.12], "k_mesh": [4, 4, 1], "largest_force_eV_per_angstrom": 0.034, "relaxation_settled": true, "thickest_mixed_layer_angstrom": 0.0, "contact_atoms": 139, "contact_atoms_over_3.6_angstrom_from_the_semiconductors": 103, "structure_from_the_learned_potential": {"lattice_angstrom": [[4.154, 8.308, 0.0], [-8.308, 4.154, 0.0], [-0.616, -0.219, 41.586]], "species": ["N", "N", "N", "N", "Ti", "Ti", "N", "Ti", "N", "Ti", "Ti", "Ti", "Ti", "Ti", "N", "N", "N", "N", "Ti", "Ti", "Ti", "Ti", "Ti", "Ti", "N", "N", "N", "N", "N", "N", "Ti", "Ti", "Ti", "Ti", "N", "Ti", "N", "Ti", "N", "N", "As", "As", "As", "As", "As", "In", "In", "In", "In", "In", "As", "As", "As", "As", "As", "Ga", "Ga", "Ga", "Ga", "Ga", "As", "As", "As", "As", "As", "In", "In", "In", "In", "In", "As", "As", "As", "As", "As", "Ga", "Ga", "Ga", "Ga", "Ga", "As", "As", "As", "As", "As", "In", "In", "In", "In", "In", "As", "As", "As", "As", "As", "Ga", "Ga", "Ga", "Ga", "Ga", "As", "As", "As", "As", "As", "In", "In", "In", "In", "In", "As", "As", "As", "As", "As", "Ga", "Ga", "Ga", "Ga", "Ga", "As", "As", "As", "As", "As", "N", "N", "N", "N", "N", "N", "N", "Ti", "Ti", "Ti", "Ti", "N", "N", "Ti", "Ti", "Ti", "Ti", "Ti", "Ti", "Ti", "Ti", "Ti", "Ti", "Ti", "Ti", "Ti", "N", "N", "Ti", "Ti", "N", "N", "N", "N", "N", "N", "N", "N", "Ti", "N", "N", "N", "N", "N", "N", "N", "N", "N", "N", "Ti", "Ti", "Ti", "Ti", "Ti", "Ti", "Ti", "Ti", "Ti", "Ti", "N", "N", "N", "N", "N", "N", "N", "N", "N", "N", "Ti", "Ti", "Ti", "Ti", "Ti", "Ti", "Ti", "Ti", "Ti", "Ti", "N", "N", "N", "N", "N", "N", "N", "N", "N", "N", "Ti", "Ti", "Ti", "Ti", "Ti", "Ti", "Ti", "Ti", "Ti", "Ti"], "cartesian_positions_angstrom": [[0.207, 9.771, -16.586], [-0.205, 6.851, -16.587], [-2.693, 10.184, -16.568], [2.696, 6.439, -16.568], [-1.468, 8.514, -16.621], [1.466, 8.111, -16.622], [-1.03, 1.04, -16.538], [-3.936, 11.857, -16.601], [-3.121, 7.274, -16.537], [-4.374, 8.922, -16.6], [-2.266, 2.711, -16.589], [-1.89, 5.606, -16.589], [-5.183, 3.153, -16.582], [1.028, 5.164, -16.583], [-6.025, 7.681, -16.514], [-6.436, 4.787, -16.513], [-0.627, 3.947, -16.514], [-3.525, 4.367, -16.512], [0.625, 2.29, -16.539], [-4.78, 6.026, -16.538], [0.211, 9.758, -14.596], [-0.211, 6.863, -14.597], [-2.69, 10.179, -14.548], [2.692, 6.445, -14.547], [-3.94, 11.811, -14.493], [-4.367, 8.968, -14.493], [-2.287, 2.649, -14.468], [-1.866, 5.667, -14.468], [1.421, 8.095, -14.453], [-1.42, 8.53, -14.454], [-1.045, 1.005, -14.416], [-3.108, 7.311, -14.416], [-6.434, 4.762, -14.375], [-6.028, 7.708, -14.377], [-5.165, 3.104, -14.383], [-0.645, 3.956, -14.354], [1.013, 5.214, -14.385], [-3.507, 4.358, -14.347], [0.61, 2.294, -14.326], [-4.762, 6.023, -14.326], [-2.062, 4.159, -11.988], [3.094, 8.423, -11.793], [-3.098, 8.212, -11.792], [-6.895, 4.268, -11.715], [-5.573, 8.209, -11.717], [-1.978, 2.156, -10.318], [-2.179, 6.164, -10.325], [2.249, 6.274, -10.299], [-2.248, 10.357, -10.297], [-6.233, 6.239, -10.069], [-0.018, 10.344, -8.83], [0.016, 6.282, -8.834], [-4.12, 6.163, -8.56], [-0.035, 2.156, -8.557], [-4.154, 10.391, -8.513], [-4.157, 4.07, -7.307], [-4.141, 8.274, -7.226], [-0.01, 0.044, -7.225], [0.005, 4.248, -7.306], [0.002, 8.311, -7.395], [-6.216, 4.144, -5.909], [2.066, 4.165, -5.909], [2.036, 8.316, -5.929], [-2.075, 4.155, -5.929], [-2.031, 8.301, -5.929], [-2.077, 10.385, -4.323], [-6.231, 6.231, -4.323], [2.077, 6.231, -4.323], [-2.077, 2.077, -4.323], [-2.077, 6.231, -4.323], [-4.154, 2.077, -2.726], [-4.154, 6.231, -2.726], [-4.154, 10.385, -2.726], [0.0, 2.077, -2.726], [0.0, 6.231, -2.726], [-4.154, 4.154, -1.363], [-4.154, 8.308, -1.363], [0.0, 0.0, -1.363], [0.0, 4.154, -1.363], [0.0, 8.308, -1.363], [-6.231, 4.154, 0.0], [2.077, 4.154, 0.0], [2.077, 8.308, 0.0], [-2.077, 4.154, 0.0], [-2.077, 8.308, 0.0], [-2.077, 10.385, 1.597], [-6.231, 6.231, 1.597], [2.077, 6.231, 1.597], [-2.077, 2.077, 1.597], [-2.077, 6.231, 1.597], [-4.154, 2.077, 3.195], [-4.154, 6.231, 3.195], [-4.154, 10.385, 3.195], [0.0, 2.077, 3.195], [0.0, 6.231, 3.195], [-4.154, 4.154, 4.557], [-4.154, 8.308, 4.557], [0.0, 0.0, 4.557], [0.0, 4.154, 4.557], [0.0, 8.308, 4.557], [-6.224, 4.115, 5.917], [2.102, 4.21, 5.942], [2.053, 8.244, 5.941], [-2.083, 4.182, 5.918], [-2.076, 8.303, 5.939], [-2.264, 2.064, 7.432], [-6.043, 6.232, 7.43], [-2.245, 10.368, 7.547], [-1.906, 6.238, 7.546], [2.076, 6.227, 7.658], [0.001, 2.068, 8.687], [-0.183, 10.378, 9.117], [-3.969, 6.223, 9.114], [-4.196, 10.358, 9.361], [0.044, 6.249, 9.363], [0.016, 3.9, 10.274], [-0.013, 0.24, 10.279], [-4.154, 4.147, 10.452], [-4.112, 8.151, 10.674], [-0.046, 8.451, 10.682], [-6.324, 4.872, 11.665], [-1.977, 3.416, 11.663], [-6.309, 7.386, 11.692], [2.159, 9.212, 11.695], [-2.076, 8.302, 12.46], [-4.544, 11.603, 14.263], [0.401, 4.997, 14.264], [0.005, 2.069, 14.294], [-4.957, 8.734, 14.308], [0.813, 7.866, 14.309], [-5.792, 2.898, 14.318], [-2.506, 5.396, 14.318], [-7.022, 4.574, 14.313], [-1.276, 3.717, 14.314], [2.501, 9.105, 14.328], [1.663, 3.34, 14.329], [-5.36, 5.832, 14.384], [-2.938, 2.46, 14.383], [-3.343, 10.016, 14.359], [-0.8, 6.583, 14.36], [-0.367, 9.591, 14.389], [-3.78, 7.008, 14.392], [2.082, 6.222, 14.451], [-4.149, 4.146, 14.458], [0.003, 2.068, 16.46], [-4.961, 8.71, 16.462], [0.814, 7.889, 16.462], [-1.67, 11.191, 16.468], [-2.477, 5.407, 16.469], [0.405, 4.96, 16.474], [-4.552, 11.639, 16.473], [-3.32, 9.966, 16.429], [-0.823, 6.632, 16.43], [-5.41, 5.822, 16.504], [-2.892, 2.468, 16.502], [-7.05, 4.563, 16.438], [-1.248, 3.726, 16.438], [-3.733, 7.05, 16.444], [-0.41, 9.547, 16.442], [1.666, 3.322, 16.451], [2.499, 9.121, 16.449], [2.082, 6.221, 16.449], [-4.149, 4.145, 16.468], [-2.072, 8.3, 16.538], [0.836, 7.882, 18.607], [0.42, 4.975, 18.613], [0.006, 2.068, 18.617], [-4.563, 11.622, 18.611], [-2.072, 8.298, 18.616], [-2.486, 5.39, 18.614], [-2.902, 2.482, 18.628], [-4.98, 8.715, 18.609], [-5.395, 5.807, 18.633], [-1.657, 11.207, 18.614], [-3.735, 7.055, 18.574], [-4.15, 4.146, 18.587], [-0.412, 9.545, 18.573], [-0.827, 6.636, 18.567], [-6.645, 7.468, 18.578], [-7.06, 4.565, 18.576], [-3.319, 9.964, 18.567], [-1.239, 3.727, 18.575], [2.5, 9.132, 18.575], [2.081, 6.223, 18.565], [-0.823, 6.636, 20.73], [-1.238, 3.729, 20.743], [2.5, 9.13, 20.739], [2.084, 6.221, 20.73], [-3.733, 7.052, 20.739], [-4.148, 4.145, 20.748], [-0.409, 9.546, 20.733], [-6.64, 7.467, 20.749], [-7.055, 4.562, 20.747], [-3.317, 9.962, 20.731], [-5.395, 5.807, 20.751], [-1.657, 11.212, 20.745], [-2.072, 8.3, 20.731], [-2.487, 5.39, 20.746], [0.006, 2.07, 20.747], [-4.564, 11.625, 20.739], [-4.981, 8.715, 20.742], [-2.902, 2.486, 20.745], [0.838, 7.885, 20.738], [0.422, 4.975, 20.741], [-2.487, 5.391, 22.86], [-2.899, 2.486, 22.86], [0.838, 7.885, 22.844], [0.422, 4.973, 22.862], [-5.394, 5.807, 22.883], [-1.654, 11.211, 22.864], [-2.07, 8.3, 22.842], [0.008, 2.069, 22.881], [-4.561, 11.625, 22.85], [-4.979, 8.714, 22.852], [-7.054, 4.566, 22.93], [-3.317, 9.965, 22.904], [-3.737, 7.054, 22.912], [-4.148, 4.149, 22.917], [2.502, 9.133, 22.91], [2.083, 6.223, 22.903], [-6.643, 7.468, 22.931], [-0.408, 9.551, 22.902], [-0.826, 6.637, 22.901], [-1.241, 3.73, 22.918]]}, "structure_relaxed_in_r2scan": {"lattice_angstrom": [[4.154, 8.308, 0.0], [-8.308, 4.154, 0.0], [-0.617, -0.217, 41.552]], "species": ["N", "N", "N", "N", "Ti", "Ti", "N", "Ti", "N", "Ti", "Ti", "Ti", "Ti", "Ti", "N", "N", "N", "N", "Ti", "Ti", "Ti", "Ti", "Ti", "Ti", "N", "N", "N", "N", "N", "N", "Ti", "Ti", "Ti", "Ti", "N", "Ti", "N", "Ti", "N", "N", "As", "As", "As", "As", "As", "In", "In", "In", "In", "In", "As", "As", "As", "As", "As", "Ga", "Ga", "Ga", "Ga", "Ga", "As", "As", "As", "As", "As", "In", "In", "In", "In", "In", "As", "As", "As", "As", "As", "Ga", "Ga", "Ga", "Ga", "Ga", "As", "As", "As", "As", "As", "In", "In", "In", "In", "In", "As", "As", "As", "As", "As", "Ga", "Ga", "Ga", "Ga", "Ga", "As", "As", "As", "As", "As", "In", "In", "In", "In", "In", "As", "As", "As", "As", "As", "Ga", "Ga", "Ga", "Ga", "Ga", "As", "As", "As", "As", "As", "N", "N", "N", "N", "N", "N", "N", "Ti", "Ti", "Ti", "Ti", "N", "N", "Ti", "Ti", "Ti", "Ti", "Ti", "Ti", "Ti", "Ti", "Ti", "Ti", "Ti", "Ti", "Ti", "N", "N", "Ti", "Ti", "N", "N", "N", "N", "N", "N", "N", "N", "Ti", "N", "N", "N", "N", "N", "N", "N", "N", "N", "N", "Ti", "Ti", "Ti", "Ti", "Ti", "Ti", "Ti", "Ti", "Ti", "Ti", "N", "N", "N", "N", "N", "N", "N", "N", "N", "N", "Ti", "Ti", "Ti", "Ti", "Ti", "Ti", "Ti", "Ti", "Ti", "Ti", "N", "N", "N", "N", "N", "N", "N", "N", "N", "N", "Ti", "Ti", "Ti", "Ti", "Ti", "Ti", "Ti", "Ti", "Ti", "Ti"], "cartesian_positions_angstrom": [[0.205, 9.769, -16.549], [-0.206, 6.85, -16.551], [-2.696, 10.185, -16.539], [2.697, 6.434, -16.54], [-1.476, 8.505, -16.579], [1.478, 8.113, -16.577], [-1.032, 1.042, -16.529], [-3.936, 11.857, -16.552], [-3.121, 7.27, -16.527], [-4.375, 8.917, -16.558], [-2.255, 2.715, -16.543], [-1.9, 5.598, -16.547], [-5.181, 3.158, -16.545], [1.029, 5.155, -16.537], [-6.03, 7.68, -16.512], [-6.433, 4.786, -16.512], [-0.621, 3.947, -16.507], [-3.532, 4.364, -16.506], [0.625, 2.278, -16.506], [-4.778, 6.032, -16.507], [0.207, 9.766, -14.548], [-0.204, 6.854, -14.548], [-2.695, 10.168, -14.504], [2.693, 6.451, -14.499], [-3.94, 11.816, -14.482], [-4.367, 8.957, -14.486], [-2.287, 2.658, -14.458], [-1.868, 5.653, -14.464], [1.424, 8.093, -14.446], [-1.425, 8.526, -14.447], [-1.053, 0.996, -14.388], [-3.102, 7.312, -14.386], [-6.438, 4.756, -14.347], [-6.023, 7.708, -14.348], [-5.173, 3.102, -14.38], [-0.642, 3.941, -14.337], [1.018, 5.208, -14.373], [-3.511, 4.37, -14.336], [0.613, 2.286, -14.331], [-4.767, 6.025, -14.325], [-2.077, 4.155, -11.973], [3.092, 8.392, -11.774], [-3.091, 8.226, -11.774], [-6.896, 4.254, -11.686], [-5.565, 8.211, -11.687], [-1.964, 2.15, -10.323], [-2.188, 6.159, -10.322], [2.238, 6.26, -10.282], [-2.236, 10.358, -10.281], [-6.23, 6.232, -10.073], [-0.007, 10.334, -8.812], [0.008, 6.283, -8.812], [-4.124, 6.144, -8.546], [-0.029, 2.165, -8.547], [-4.154, 10.386, -8.508], [-4.158, 4.056, -7.297], [-4.142, 8.262, -7.232], [-0.011, 0.047, -7.232], [0.005, 4.253, -7.297], [0.001, 8.309, -7.376], [-6.222, 4.144, -5.908], [2.069, 4.165, -5.908], [2.039, 8.316, -5.927], [-2.077, 4.154, -5.925], [-2.038, 8.301, -5.927], [-2.077, 10.385, -4.323], [-6.231, 6.231, -4.323], [2.077, 6.231, -4.323], [-2.077, 2.077, -4.323], [-2.077, 6.231, -4.323], [-4.154, 2.077, -2.726], [-4.154, 6.231, -2.726], [-4.154, 10.385, -2.726], [0.0, 2.077, -2.726], [0.0, 6.231, -2.726], [-4.154, 4.154, -1.363], [-4.154, 8.308, -1.363], [0.0, 0.0, -1.363], [0.0, 4.154, -1.363], [0.0, 8.308, -1.363], [-6.231, 4.154, 0.0], [2.077, 4.154, 0.0], [2.077, 8.308, 0.0], [-2.077, 4.154, 0.0], [-2.077, 8.308, 0.0], [-2.077, 10.385, 1.597], [-6.231, 6.231, 1.597], [2.077, 6.231, 1.597], [-2.077, 2.077, 1.597], [-2.077, 6.231, 1.597], [-4.154, 2.077, 3.195], [-4.154, 6.231, 3.195], [-4.154, 10.385, 3.195], [0.0, 2.077, 3.195], [0.0, 6.231, 3.195], [-4.154, 4.154, 4.557], [-4.154, 8.308, 4.557], [0.0, 0.0, 4.557], [0.0, 4.154, 4.557], [0.0, 8.308, 4.557], [-6.227, 4.119, 5.91], [2.098, 4.213, 5.933], [2.056, 8.249, 5.933], [-2.081, 4.188, 5.91], [-2.077, 8.308, 5.936], [-2.254, 2.071, 7.427], [-6.054, 6.236, 7.426], [-2.248, 10.375, 7.55], [-1.905, 6.24, 7.549], [2.078, 6.231, 7.654], [0.0, 2.076, 8.691], [-0.168, 10.39, 9.095], [-3.986, 6.222, 9.094], [-4.201, 10.356, 9.35], [0.047, 6.257, 9.349], [0.019, 3.915, 10.285], [-0.016, 0.236, 10.283], [-4.155, 4.152, 10.444], [-4.103, 8.138, 10.694], [-0.05, 8.472, 10.694], [-6.316, 4.863, 11.658], [-1.992, 3.44, 11.658], [-6.309, 7.366, 11.682], [2.156, 9.244, 11.681], [-2.077, 8.303, 12.409], [-4.543, 11.61, 14.28], [0.4, 4.994, 14.281], [0.005, 2.07, 14.303], [-4.942, 8.73, 14.31], [0.799, 7.872, 14.31], [-5.796, 2.882, 14.315], [-2.5, 5.413, 14.317], [-7.007, 4.574, 14.309], [-1.289, 3.719, 14.308], [2.499, 9.096, 14.317], [1.668, 3.354, 14.32], [-5.362, 5.834, 14.39], [-2.933, 2.461, 14.392], [-3.343, 10.026, 14.336], [-0.799, 6.575, 14.339], [-0.359, 9.597, 14.379], [-3.782, 7.008, 14.375], [2.083, 6.226, 14.427], [-4.147, 4.148, 14.43], [0.008, 2.07, 16.437], [-4.957, 8.712, 16.443], [0.814, 7.891, 16.443], [-1.67, 11.194, 16.448], [-2.472, 5.41, 16.451], [0.404, 4.955, 16.456], [-4.545, 11.647, 16.458], [-3.32, 9.967, 16.422], [-0.822, 6.636, 16.422], [-5.418, 5.828, 16.476], [-2.879, 2.467, 16.479], [-7.047, 4.566, 16.441], [-1.248, 3.729, 16.44], [-3.734, 7.052, 16.438], [-0.408, 9.551, 16.437], [1.666, 3.329, 16.451], [2.501, 9.119, 16.448], [2.083, 6.225, 16.436], [-4.148, 4.148, 16.45], [-2.071, 8.301, 16.53], [0.842, 7.882, 18.597], [0.424, 4.983, 18.596], [0.006, 2.07, 18.596], [-4.566, 11.621, 18.594], [-2.07, 8.302, 18.596], [-2.489, 5.387, 18.599], [-2.905, 2.488, 18.607], [-4.984, 8.72, 18.596], [-5.391, 5.807, 18.607], [-1.652, 11.215, 18.602], [-3.73, 7.065, 18.578], [-4.147, 4.148, 18.596], [-0.411, 9.538, 18.568], [-0.833, 6.637, 18.57], [-6.646, 7.462, 18.589], [-7.068, 4.568, 18.592], [-3.31, 9.964, 18.57], [-1.229, 3.726, 18.592], [2.505, 9.142, 18.591], [2.085, 6.224, 18.575], [-0.827, 6.639, 20.729], [-1.238, 3.728, 20.73], [2.501, 9.134, 20.731], [2.084, 6.224, 20.724], [-3.732, 7.057, 20.726], [-4.148, 4.148, 20.73], [-0.41, 9.546, 20.731], [-6.642, 7.467, 20.734], [-7.058, 4.565, 20.733], [-3.315, 9.962, 20.728], [-5.391, 5.806, 20.733], [-1.652, 11.218, 20.734], [-2.07, 8.304, 20.718], [-2.49, 5.386, 20.733], [0.008, 2.07, 20.736], [-4.564, 11.62, 20.727], [-4.986, 8.72, 20.731], [-2.907, 2.487, 20.731], [0.844, 7.879, 20.73], [0.425, 4.982, 20.73], [-2.487, 5.392, 22.864], [-2.9, 2.487, 22.865], [0.837, 7.886, 22.849], [0.421, 4.975, 22.863], [-5.394, 5.808, 22.877], [-1.656, 11.211, 22.864], [-2.072, 8.301, 22.843], [0.006, 2.07, 22.881], [-4.563, 11.625, 22.856], [-4.978, 8.715, 22.856], [-7.055, 4.57, 22.871], [-3.314, 9.964, 22.887], [-3.735, 7.054, 22.868], [-4.149, 4.146, 22.865], [2.503, 9.134, 22.865], [2.08, 6.22, 22.878], [-6.642, 7.465, 22.872], [-0.409, 9.549, 22.887], [-0.825, 6.638, 22.884], [-1.236, 3.732, 22.866]]}}, {"contact_face": "(100)", "contact_strains_percent": [-1.8, -1.8], "area_angstrom2": 69.0, "formula": "As31Ga16In15N56Ti56", "electron_barrier_eV": 0.01, "hole_barrier_eV": 0.51, "interface_energy_J_per_m2": null, "rough_electron_barriers_at_the_semiconductors_upper_and_lower_faces_from_the_field_in_its_middle_eV": [-0.07, 0.09], "k_mesh": [4, 4, 1], "largest_force_eV_per_angstrom": 0.099, "relaxation_settled": true, "thickest_mixed_layer_angstrom": 0.0, "contact_atoms": 112, "contact_atoms_over_3.6_angstrom_from_the_semiconductors": 88, "structure_from_the_learned_potential": {"lattice_angstrom": [[8.308, 0.0, 0.0], [0.0, 8.308, 0.0], [-0.079, -0.068, 39.046]], "species": ["N", "N", "N", "N", "N", "N", "N", "N", "Ti", "Ti", "Ti", "Ti", "Ti", "Ti", "Ti", "Ti", "Ti", "Ti", "Ti", "Ti", "Ti", "N", "Ti", "N", "N", "N", "N", "N", "N", "N", "Ti", "Ti", "As", "As", "As", "In", "In", "In", "Ga", "Ga", "Ga", "Ga", "As", "As", "As", "As", "In", "In", "In", "In", "As", "As", "As", "As", "Ga", "Ga", "Ga", "Ga", "As", "As", "As", "As", "In", "In", "In", "In", "As", "As", "As", "As", "Ga", "Ga", "Ga", "Ga", "As", "As", "As", "As", "In", "In", "In", "In", "As", "As", "As", "As", "Ga", "Ga", "Ga", "Ga", "As", "As", "As", "As", "N", "N", "N", "N", "N", "N", "Ti", "Ti", "Ti", "Ti", "N", "N", "Ti", "Ti", "Ti", "Ti", "Ti", "Ti", "Ti", "Ti", "Ti", "Ti", "N", "N", "N", "N", "Ti", "Ti", "N", "N", "N", "N", "N", "N", "N", "N", "N", "N", "N", "N", "Ti", "Ti", "Ti", "Ti", "Ti", "Ti", "Ti", "Ti", "N", "N", "N", "N", "N", "N", "N", "N", "Ti", "Ti", "Ti", "Ti", "Ti", "Ti", "Ti", "Ti", "N", "N", "N", "N", "N", "N", "N", "N", "Ti", "Ti", "Ti", "Ti", "Ti", "Ti", "Ti", "Ti"], "cartesian_positions_angstrom": [[0.082, 6.287, -13.811], [4.236, 6.288, -13.776], [6.312, 0.054, -13.793], [6.311, 4.211, -13.802], [2.157, 4.209, -13.826], [2.158, 0.055, -13.794], [4.233, 2.133, -13.764], [0.08, 2.132, -13.775], [2.168, 6.28, -13.832], [6.3, 6.29, -13.833], [0.087, 4.2, -13.826], [0.08, 0.067, -13.824], [6.305, 2.132, -13.831], [4.234, 0.058, -13.812], [4.225, 4.21, -13.812], [2.158, 2.142, -13.81], [0.062, 6.294, -11.777], [2.15, 4.231, -11.78], [2.156, 0.053, -11.789], [6.315, 0.052, -11.776], [6.317, 4.211, -11.788], [6.31, 2.136, -11.692], [4.26, 6.286, -11.648], [2.155, 2.125, -11.634], [4.248, 4.212, -11.66], [4.239, 0.059, -11.638], [2.162, 6.293, -11.647], [0.079, 0.055, -11.656], [6.325, 6.289, -11.642], [0.063, 4.212, -11.684], [0.051, 2.127, -11.653], [4.26, 2.132, -11.631], [4.46, 6.3, -8.768], [7.989, 2.028, -8.798], [4.538, 2.089, -8.785], [1.818, 5.862, -9.196], [2.104, 2.828, -9.215], [7.277, 6.263, -8.668], [0.029, 0.114, -7.328], [8.192, 4.036, -7.327], [4.241, 0.062, -7.349], [4.291, 4.176, -7.347], [6.265, 8.316, -5.895], [6.231, 4.145, -5.848], [2.119, 0.008, -5.98], [2.088, 4.15, -6.009], [6.231, 6.231, -4.323], [6.231, 2.077, -4.323], [2.077, 6.231, -4.323], [2.077, 2.077, -4.323], [0.0, 6.231, -2.726], [8.308, 2.077, -2.726], [4.154, 6.231, -2.726], [4.154, 2.077, -2.726], [0.0, 0.0, -1.363], [8.308, 4.154, -1.363], [4.154, 0.0, -1.363], [4.154, 4.154, -1.363], [6.231, 8.308, 0.0], [6.231, 4.154, 0.0], [2.077, 0.0, 0.0], [2.077, 4.154, 0.0], [6.231, 6.231, 1.597], [6.231, 2.077, 1.597], [2.077, 6.231, 1.597], [2.077, 2.077, 1.597], [0.0, 6.231, 3.195], [8.308, 2.077, 3.195], [4.154, 6.231, 3.195], [4.154, 2.077, 3.195], [0.0, 0.0, 4.557], [8.308, 4.154, 4.557], [4.154, 0.0, 4.557], [4.154, 4.154, 4.557], [6.232, 8.217, 5.926], [6.231, 4.236, 5.927], [2.078, -0.092, 5.926], [2.077, 4.236, 5.926], [6.231, 2.072, 7.335], [2.076, 2.072, 7.334], [2.075, 6.226, 7.705], [6.229, 6.227, 7.706], [-0.0, 2.068, 8.869], [4.154, 2.068, 8.869], [4.152, 6.225, 9.394], [-0.001, 6.225, 9.394], [4.151, 3.909, 10.477], [8.306, 3.909, 10.477], [4.156, 0.228, 10.48], [0.0, 0.227, 10.48], [2.076, 3.359, 11.832], [2.08, 0.77, 11.833], [6.23, 3.361, 11.832], [6.234, 0.773, 11.833], [6.229, 6.217, 14.441], [2.075, 6.217, 14.441], [8.305, 8.293, 14.516], [4.151, 8.293, 14.517], [4.151, 4.139, 14.516], [8.306, 4.139, 14.516], [2.074, -0.001, 14.515], [6.228, -0.001, 14.515], [2.074, 4.123, 14.516], [6.228, 4.123, 14.516], [2.074, 2.062, 14.632], [6.228, 2.062, 14.631], [4.152, 6.214, 14.656], [8.306, 6.214, 14.655], [8.305, 2.06, 14.67], [4.151, 2.06, 14.671], [2.073, 6.216, 16.679], [6.227, 6.216, 16.679], [8.304, 8.288, 16.694], [4.15, 8.288, 16.695], [8.304, 4.142, 16.694], [4.15, 4.142, 16.695], [2.074, 8.29, 16.651], [6.228, 8.29, 16.651], [2.074, 4.141, 16.651], [6.228, 4.141, 16.651], [2.073, 2.061, 16.725], [6.227, 2.061, 16.724], [4.151, 6.215, 16.659], [8.305, 6.215, 16.658], [8.305, 2.06, 16.683], [4.151, 2.06, 16.684], [4.152, 4.141, 18.836], [2.075, 2.061, 18.852], [4.152, 8.291, 18.837], [2.075, 6.216, 18.825], [-0.002, 4.14, 18.834], [6.229, 2.062, 18.852], [-0.002, 8.292, 18.835], [6.229, 6.216, 18.825], [8.305, 6.217, 18.774], [6.228, 4.141, 18.793], [8.305, 2.062, 18.798], [6.228, 8.292, 18.794], [4.15, 6.217, 18.774], [2.074, 4.141, 18.794], [4.151, 2.062, 18.799], [2.074, 8.292, 18.795], [2.076, 4.141, 20.957], [-0.001, 2.062, 20.962], [2.076, 8.293, 20.964], [-0.001, 6.217, 20.947], [6.23, 4.141, 20.959], [4.153, 2.062, 20.965], [6.23, 8.292, 20.962], [4.153, 6.217, 20.953], [6.229, 6.217, 20.955], [4.152, 4.141, 20.958], [6.229, 2.064, 20.963], [4.152, 8.294, 20.961], [2.075, 6.218, 20.954], [8.306, 4.141, 20.954], [2.075, 2.063, 20.963], [8.307, 8.294, 20.957], [-0.0, 4.14, 23.073], [6.23, 2.064, 23.079], [0.0, 8.295, 23.078], [6.231, 6.218, 23.076], [4.154, 4.141, 23.081], [2.077, 2.063, 23.091], [4.153, 8.295, 23.085], [2.078, 6.218, 23.078], [4.155, 6.22, 23.131], [2.077, 4.14, 23.12], [4.155, 2.064, 23.134], [2.077, 8.297, 23.138], [8.306, 6.22, 23.118], [6.228, 4.14, 23.129], [8.305, 2.064, 23.13], [6.228, 8.298, 23.135]]}, "structure_relaxed_in_r2scan": {"lattice_angstrom": [[8.308, 0.0, 0.0], [0.0, 8.308, 0.0], [-0.158, -0.031, 39.11]], "species": ["N", "N", "N", "N", "N", "N", "N", "N", "Ti", "Ti", "Ti", "Ti", "Ti", "Ti", "Ti", "Ti", "Ti", "Ti", "Ti", "Ti", "Ti", "N", "Ti", "N", "N", "N", "N", "N", "N", "N", "Ti", "Ti", "As", "As", "As", "In", "In", "In", "Ga", "Ga", "Ga", "Ga", "As", "As", "As", "As", "In", "In", "In", "In", "As", "As", "As", "As", "Ga", "Ga", "Ga", "Ga", "As", "As", "As", "As", "In", "In", "In", "In", "As", "As", "As", "As", "Ga", "Ga", "Ga", "Ga", "As", "As", "As", "As", "In", "In", "In", "In", "As", "As", "As", "As", "Ga", "Ga", "Ga", "Ga", "As", "As", "As", "As", "N", "N", "N", "N", "N", "N", "Ti", "Ti", "Ti", "Ti", "N", "N", "Ti", "Ti", "Ti", "Ti", "Ti", "Ti", "Ti", "Ti", "Ti", "Ti", "N", "N", "N", "N", "Ti", "Ti", "N", "N", "N", "N", "N", "N", "N", "N", "N", "N", "N", "N", "Ti", "Ti", "Ti", "Ti", "Ti", "Ti", "Ti", "Ti", "N", "N", "N", "N", "N", "N", "N", "N", "Ti", "Ti", "Ti", "Ti", "Ti", "Ti", "Ti", "Ti", "N", "N", "N", "N", "N", "N", "N", "N", "Ti", "Ti", "Ti", "Ti", "Ti", "Ti", "Ti", "Ti"], "cartesian_positions_angstrom": [[0.156, 6.252, -13.806], [4.315, 6.25, -13.806], [6.389, 0.018, -13.811], [6.39, 4.174, -13.812], [2.234, 4.171, -13.828], [2.234, 0.018, -13.8], [4.31, 2.094, -13.799], [0.154, 2.094, -13.804], [2.252, 6.244, -13.797], [6.381, 6.249, -13.8], [0.168, 4.162, -13.803], [0.166, 0.031, -13.8], [6.375, 2.096, -13.807], [4.301, 0.023, -13.786], [4.3, 4.167, -13.795], [2.241, 2.102, -13.783], [0.15, 6.259, -11.731], [2.233, 4.164, -11.761], [2.228, 0.026, -11.742], [6.39, 0.015, -11.747], [6.389, 4.174, -11.76], [6.382, 2.096, -11.689], [4.347, 6.248, -11.635], [2.228, 2.085, -11.633], [4.321, 4.17, -11.659], [4.313, 0.016, -11.641], [2.249, 6.245, -11.677], [0.155, 0.016, -11.659], [6.398, 6.248, -11.634], [0.149, 4.172, -11.666], [0.108, 2.091, -11.643], [4.351, 2.087, -11.618], [4.545, 6.27, -8.763], [7.984, 2.049, -8.814], [4.583, 2.071, -8.776], [1.898, 5.91, -9.255], [2.132, 2.79, -9.172], [7.33, 6.308, -8.622], [-0.046, 0.142, -7.351], [8.142, 4.072, -7.399], [4.221, 0.036, -7.36], [4.29, 4.169, -7.337], [6.234, 8.332, -5.876], [6.234, 4.136, -5.838], [2.08, -0.008, -6.005], [2.056, 4.167, -6.024], [6.231, 6.231, -4.323], [6.231, 2.077, -4.323], [2.077, 6.231, -4.323], [2.077, 2.077, -4.323], [0.0, 6.231, -2.726], [8.308, 2.077, -2.726], [4.154, 6.231, -2.726], [4.154, 2.077, -2.726], [0.0, 0.0, -1.363], [8.308, 4.154, -1.363], [4.154, 0.0, -1.363], [4.154, 4.154, -1.363], [6.231, 8.308, 0.0], [6.231, 4.154, 0.0], [2.077, 0.0, 0.0], [2.077, 4.154, 0.0], [6.231, 6.231, 1.597], [6.231, 2.077, 1.597], [2.077, 6.231, 1.597], [2.077, 2.077, 1.597], [0.0, 6.231, 3.195], [8.308, 2.077, 3.195], [4.154, 6.231, 3.195], [4.154, 2.077, 3.195], [0.0, 0.0, 4.557], [8.308, 4.154, 4.557], [4.154, 0.0, 4.557], [4.154, 4.154, 4.557], [6.231, 8.214, 5.929], [6.231, 4.246, 5.93], [2.077, -0.094, 5.929], [2.077, 4.246, 5.929], [6.231, 2.076, 7.34], [2.077, 2.076, 7.34], [2.077, 6.229, 7.711], [6.231, 6.23, 7.711], [0.0, 2.074, 8.867], [4.154, 2.074, 8.867], [4.154, 6.227, 9.394], [0.0, 6.227, 9.394], [4.154, 3.903, 10.489], [8.308, 3.903, 10.488], [4.155, 0.242, 10.487], [0.0, 0.242, 10.487], [2.077, 3.362, 11.828], [2.078, 0.779, 11.827], [6.231, 3.362, 11.828], [6.232, 0.78, 11.827], [6.229, 6.22, 14.466], [2.075, 6.22, 14.465], [8.306, 8.3, 14.525], [4.152, 8.3, 14.524], [4.152, 4.139, 14.524], [8.307, 4.139, 14.525], [2.075, 0.019, 14.508], [6.229, 0.019, 14.508], [2.075, 4.112, 14.508], [6.229, 4.112, 14.509], [2.074, 2.066, 14.629], [6.228, 2.066, 14.629], [4.152, 6.219, 14.606], [8.307, 6.22, 14.608], [8.307, 2.066, 14.643], [4.151, 2.066, 14.644], [2.076, 6.22, 16.643], [6.23, 6.22, 16.643], [8.305, 8.289, 16.66], [4.153, 8.288, 16.659], [8.305, 4.15, 16.66], [4.153, 4.151, 16.659], [2.075, 8.296, 16.681], [6.229, 8.296, 16.68], [2.075, 4.143, 16.681], [6.23, 4.143, 16.681], [2.075, 2.065, 16.686], [6.229, 2.064, 16.685], [4.152, 6.219, 16.674], [8.306, 6.22, 16.675], [8.306, 2.065, 16.704], [4.152, 2.065, 16.705], [4.152, 4.142, 18.832], [2.076, 2.064, 18.845], [4.151, 8.296, 18.833], [2.075, 6.219, 18.821], [-0.002, 4.144, 18.833], [6.228, 2.066, 18.844], [-0.002, 8.294, 18.833], [6.23, 6.218, 18.822], [8.308, 6.218, 18.853], [6.227, 4.147, 18.86], [8.306, 2.066, 18.876], [6.229, 8.291, 18.865], [4.152, 6.22, 18.861], [2.078, 4.146, 18.865], [4.154, 2.064, 18.875], [2.076, 8.292, 18.863], [2.074, 4.144, 21.0], [0.001, 2.064, 20.99], [2.076, 8.294, 21.005], [-0.002, 6.22, 20.982], [6.23, 4.144, 21.003], [4.152, 2.066, 20.988], [6.229, 8.294, 21.002], [4.153, 6.218, 20.978], [6.228, 6.22, 20.988], [4.148, 4.142, 20.991], [6.233, 2.064, 20.992], [4.152, 8.296, 20.993], [2.076, 6.219, 20.985], [8.312, 4.137, 20.989], [2.073, 2.065, 20.988], [8.309, 8.3, 20.989], [-0.003, 4.142, 23.144], [6.228, 2.065, 23.148], [-0.001, 8.295, 23.147], [6.229, 6.218, 23.149], [4.155, 4.141, 23.147], [2.076, 2.063, 23.157], [4.153, 8.297, 23.152], [2.076, 6.22, 23.148], [4.158, 6.224, 23.117], [2.077, 4.14, 23.121], [4.159, 2.06, 23.119], [2.075, 8.298, 23.132], [8.301, 6.217, 23.123], [6.229, 4.141, 23.128], [8.3, 2.063, 23.116], [6.232, 8.296, 23.116]]}}], "notes_on_the_results": {"why_null": "Values of interface_energy_J_per_m2 and interface_energy_with_no_reservoir_J_per_m2 that aren't known to be sound are left out.", "notes": ["in cell 1 the two interfaces together are rich in the semiconductor's anions, as the search could choose among a face's endings and add atoms; a real contact with fewer to draw on could have another barrier", "at electron barriers under 0.17 eV the Fermi level is inside r²SCAN's own conduction band, whose electrons may hold the barrier up", "the search could add or remove atoms at the chemical potentials given, as if from a reservoir", "along (001) this ordered alloy is a stack of pure planes, and the search tried only three of each face's four endings, so which parent compound's layer meets the contact, and a surplus of up to a plane, may come from that limit or from only a slight preference", "the calculated gap is 0.2 to 0.4 eV narrower than the measured one"]}, "run_times": ["structure search with the learned potential PET-MAD, 5 runs (117 to 224 atoms): 625 to 1,052 s each on 16 vCPUs (AMD EPYC).", "r²SCAN relaxation in our DFT code, 2 runs (174 to 224 atoms): 394 to 634 s each on 16 vCPUs (AMD EPYC, Intel Xeon).", "r²SCAN single point in our DFT code (224 atoms): 905 s on 60 vCPUs (AMD EPYC).", "r²SCAN single point in our DFT code (174 atoms): 280 s on 16 vCPUs (AMD EPYC)."]}